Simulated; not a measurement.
{"formula": "CdIn4As4S", "space_group": "R3m", "property": "point defect", "of": {"defect": "F on S's site"}, "method": {"name": "HSE06 supercell at one k-point, with the atoms held where r²SCAN+rVV10 left them after a search in PBEsol, and corrected for its size", "program": "VASP 6.6.1, with our DFT code for the band gap and the permittivities, and pydefect 0.10.1 for the correction", "known_error": "Twenty donors' levels were 0.13 eV from measured ones on average, but the eight deeper than 0.1 eV were 0.3 off and the worst 1.2."}, "notes": ["A shallow level's depth isn't the hybrid's own, since the model takes its mass and permittivity from the study in r²SCAN."], "caution": "Some of these results are doubtful; see the notes after them.", "values": {"host_band_gap_eV": 0.47, "stable_charges": [1, 0], "transition_levels": [{"charges": "+1/0", "above_valence_band_eV": 0.47, "below_conduction_band_eV": 0.0, "kind": "shallow donor"}]}, "structure": {"cell": {"a": 4.275, "c": 52.262}, "sites": [["Cd", "3a", 0, 0, 0], ["In", "3a", 0, 0, 0.1996], ["In", "3a", 0, 0, 0.3983], ["In", "3a", 0, 0, 0.6003], ["In", "3a", 0, 0, 0.7988], ["As", "3a", 0, 0, 0.1489], ["As", "3a", 0, 0, 0.5496], ["As", "3a", 0, 0, 0.7481], ["As", "3a", 0, 0, 0.9504], ["S", "3a", 0, 0, 0.3504]], "relaxed_in": "r²SCAN+rVV10", "starting_structure": "a calculated one from the Materials Project"}, "ground_state": {"method": "r²SCAN+rVV10", "program": "our DFT code", "energy_above_hull_meV_per_atom": 13, "magnetic_order": "none"}, "notes_on_the_results": {"notes": ["Charges from +1 to −1 were calculated, in a supercell of 70 atoms whose images lie 11.3 Å apart. There, at one mean-value k-point, away from Γ, VASP relaxed 13 defect structures with PBEsol, and then, with r²SCAN+rVV10, the best at each charge that the defect held. A relaxation stops, often at its first step in the second functional, once it is predicted to gain under 4 meV more in the first or 8 meV in the second, and that gain is counted. One that runs out of steps may have up to 50 meV left. The size correction (after Kumagai and Oba) uses a static permittivity of 12.6 to 12.9 by axis, from our DFT code's perturbation theory with r²SCAN. That functional gives this crystal a direct gap of only 0.19 eV, so the permittivity is a rough one, from a coarse k-mesh that avoids the points of high symmetry.", "VASP then ran HSE06 on three of the defect's structures and on the perfect cell, with the atoms held. Those are the states that were stable in r²SCAN or might become so, and the hybrid hasn't tested any other charge. The valence-band top is the perfect cell's highest level, moved by r²SCAN's step from its k-point to the true top, and the gap of 0.5 eV is HSE06's by our DFT code.", "As the Fermi level rises through the gap, the defect's charge goes from +1 to 0. (+1/0) is shallow: no deeper state of its electron was found, and a hydrogen-like model with a calculated band mass of 0.059 free-electron masses binds it by under 0.01 eV. No negative state was found to be stable in the gap (though the crossing (+1/−1) lies only 0.34 eV inside the conduction band).", "Counting from the valence-band top, the study from r²SCAN+rVV10's energies, in the same gap, has (+1/0) shallow, under 0.01 eV from the conduction-band bottom by a hydrogen-like model.", "At a charge of +1, it has 1 In at 2.18 Å and 2 Cd at 2.55 Å, where S had 1 In at 2.51 Å and 3 Cd at 2.62 Å (of which 1 Cd is now 3.84 Å away), and lies 0.6 Å off the site.", "With so narrow a gap in r²SCAN the bands are far from parabolic, so the band mass is rough, and so is a shallow level's depth. Only the nearest neighbours are listed, so longer bonds may be left out.", "The remaining notes are on the crystal's structure and ground state.", "In r²SCAN+rVV10, a gap as narrow as this crystal's is often half the real one, or less."]}, "run_times": {"this_property": ["Our DFT code, r²SCAN single point, 2 runs (10 atoms): 8 s (49 k-points) and 16 s (169 k-points) on 4 vCPUs (AMD EPYC).", "Our DFT code, r²SCAN single point with band energies, 4 runs (10 atoms, 100 k-points): from 12 s (bands at 8 k-points) to 32 s (bands at 55 k-points) on 4 vCPUs, summing to 70 s.", "Our DFT code, HSE06 single point (10 atoms, 64 k-points): 59 s on 16 vCPUs (AMD EPYC).", "Our DFT code, HSE06 single point with band energies (10 atoms, 64 k-points, bands at 3 k-points): 1.8 min on 16 vCPUs (AMD EPYC).", "Our DFT code, r²SCAN DFPT permittivity and Born charges with their ground state (10 atoms, 25 k-points): 3.0 min on 4 vCPUs (AMD EPYC 9R45).", "Our DFT code, r²SCAN DFPT Γ-point phonons with their ground state (10 atoms, 25 k-points): 42 min on 4 vCPUs (Intel Xeon 6975P-C).", "pydefect, finite-size charge corrections, 13 runs: 2 to 3 s each on 4 vCPUs (AMD EPYC), summing to 29 s.", "Its runs, timed or not, include those on the perfect crystal, and the semilocal search for the defect's structures."]}}